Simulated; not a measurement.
{"formula": "Ba2MgAsP", "space_group": "Cmc2_1", "property": "piezoelectric response", "method": {"name": "r²SCAN+rVV10, from the Berry phases and stresses of strained cells, the Born charges and the vibrations at Γ, at 0 K, with the response to a field in r²SCAN", "program": "dft", "known_error": "In our tests of r²SCAN on three crystals like wurtzite, d₃₃ was 2 to 20% from the measured one, and a soft crystal's coefficients, or those whose electrons' and atoms' parts largely cancel, can be much further off."}, "notes": ["The coefficients are the independent ones of one domain, in Voigt's notation, with x along a and y in the plane of a and b. e is for a held strain, and d for a free crystal. Both change sign in the inverted crystal.", "The remaining notes are on the crystal's structure and ground state.", "The gap in r²SCAN+rVV10 is typically 20 to 30% too narrow, by our tests."], "structure": {"cell": {"a": 4.539, "b": 17.186, "c": 7.99}, "sites": [["Ba", "4a", 0, 0.0417, 0], ["Ba", "4a", 0, 0.2008, 0.3191], ["Mg", "4a", 0, 0.4087, 0.1383], ["As", "4a", 0, 0.1686, 0.7116], ["P", "4a", 0, 0.4466, 0.8044]], "relaxed_in": "r²SCAN+rVV10", "starting_structure": "a calculated one, made by putting other elements into a structure from the Materials Project or the Crystallography Open Database and relaxing it with the learned potential PET-OMat"}, "values": {"largest_longitudinal_e_C_per_m2": 0.45, "largest_longitudinal_d_pC_per_N": 15.8, "largest_shear_d_pC_per_N": 25.5, "size_of_hydrostatic_d_pC_per_N": 1.2, "largest_longitudinal_g_mV_m_per_N": 106, "largest_thickness_coupling_k2_percent": 2.5, "largest_shear_thickness_coupling_k2_percent": 6.6, "largest_clamped_film_e31f_C_per_m2": 0.6, "largest_harvesting_figure_GPa": 2.6, "e_C_per_m2": {"e15": -0.07, "e24": -0.35, "e31": -0.02, "e32": -0.35, "e33": 0.45}, "d_pC_per_N": {"d15": -2.4, "d24": -15.3, "d31": -1.5, "d32": -13.1, "d33": 15.8}, "elastic_constants_GPa": {"C11": 82.8, "C12": 23.0, "C13": 25.7, "C22": 62.7, "C23": 31.9, "C33": 57.1, "C44": 23.1, "C55": 31.2, "C66": 28.0}}, "ground_state": {"method": "r²SCAN+rVV10", "program": "dft", "energy_above_hull_meV_per_atom": 9, "magnetic_order": "none"}, "notes_on_the_results": {"notes": ["The longitudinal e is largest in size along c, at +0.45 C/m². Of that, +0.03 comes from the electrons with the atoms held, and +0.42 from the atoms' shifts, to which the vibration at 123 cm⁻¹ (67% As and 27% Ba, by kinetic energy) gives +0.30.", "A plate's most nearly longitudinal thickness vibration has a coupling k² of up to 2.5%, with the plate's normal along c. Along it, the static permittivity with the cell held is 15.4, and the stiffness against stretching is 57 GPa. A shear thickness vibration's k² is up to 6.6%, with the normal along (x, y, z) = (0.00, 0.52, 0.86). Its motion is along (x, y, z) = (0.00, 0.80, −0.60), with an e of 0.39 C/m² in size and a stiffness at zero field of 15.5 GPa. The static permittivity along that normal is 15.5.", "In a film that its substrate holds in the plane, the transverse coefficient e₃₁,f, which is the charge on its faces for a stretch in the plane, is up to 0.60 C/m² in size, with the film's normal along c. With that normal, e₃₁,f is −0.60 C/m² for a stretch along (x, y, z) = (0.00, 1.00, 0.00), against −0.22 for one across that. Of the −0.60, +0.01 comes from the electrons with the atoms held, and −0.61 from the atoms' shifts. The harvesting figure e₃₁,f²/ε is up to 2.6 GPa, with the normal along c, where the film's relative permittivity is 15.8.", "In size, the largest longitudinal d is 15.8 pC/N, along c. The largest voltage coefficient g of a plate with electrodes on its faces, which is d over the free crystal's permittivity, both along its normal, is 106 mV m/N, along c. The largest shear coefficient of any cut is 25.5 pC/N in size, with the field along (x, y, z) = (0.00, 0.53, 0.85), and the shear in a plane that contains the field. The hydrostatic coefficient, which is the polarisation that an equal pressure on all sides gives, is 1.2 pC/N in size. For a field along the polar axis, in whichever sense gives the larger result, the least of the three principal strain coefficients is −13.1 pC/N."]}, "run_times": {"this_property": ["r²SCAN+rVV10 finite-difference Γ-point phonons with their ground state (10 atoms, 48 k-points): 72 s on 16 vCPUs (Intel Xeon).", "r²SCAN DFPT permittivity and Born charges with their ground state (10 atoms, 48 k-points, 384-point k-mesh for the density and further k-points of its own for the field's response): 4.9 min on 4 vCPUs (Intel Xeon 6975P-C).", "r²SCAN+rVV10 single point with Berry-phase polarisation, 7 runs (10 atoms, 320 k-points): 8 to 31 s each on 16 vCPUs, summing to 2.6 min.", "Together these used 80 vCPU-minutes."]}}